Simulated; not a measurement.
{"formula": "MnRhTeO6", "space_group": "P-31c", "property": "Bader charges", "method": {"name": "r²SCAN+U (U = 1.7 eV on Mn), with Bader's analysis of the density", "program": "our DFT code", "known_error": "In our tests on over 100 crystals, our DFT code's and VASP's mean charges of an element differed by 0.01 e in the median, and by about 0.3 e at most, in perchlorates, where our DFT code's match a calculation with all the electrons."}, "notes": ["A Bader charge is not an oxidation state: in a salt it's usually smaller, and in an alloy it also counts how the atoms share the space.", "Our own script averages the atoms' charges, and gives any maximum of the density on a bond between two like atoms of a non-metal or metalloid to those atoms.", "Electrons between the atoms, as in an electride, count as an atom's unless the density has a maximum there.", "The values leave out spin–orbit coupling.", "The remaining notes are on the crystal's structure and ground state.", "The magnetic orders were compared without spin–orbit coupling, which is strong on Rh, and can change which is lowest.", "r²SCAN+U can choose the wrong magnetic order, or give one to a crystal that really has none."], "caution": "The crystal's structure or ground state is in some doubt; see the notes after the results.", "values": {"mean_charges_e": {"Mn": 1.73, "Rh": 1.58, "Te": 3.35, "O": -1.11}, "mean_basin_volumes_Å3": {"Mn": 9.6, "Rh": 11.0, "Te": 8.7, "O": 12.1}}, "structure": {"cell": {"a": 5.114, "c": 9.011}, "sites": [["Mn", "2b", 0, 0, 0], ["Rh", "2c", "1/3", "2/3", 0.25], ["Te", "2d", "2/3", "1/3", 0.25], ["O", "12i", 0.0075, 0.3564, 0.6321]], "relaxed_in": "r²SCAN+U (U = 1.7 eV on Mn)", "starting_structure": "a calculated one from the Alexandria database"}, "ground_state": {"method": "r²SCAN+U", "program": "our DFT code", "energy_above_hull_meV_per_atom": 33, "magnetic_order": "ferrimagnetic"}, "notes_on_the_results": {"notes": ["The remaining notes are on the crystal's structure and ground state.", "The crystal comes out as a metal with its U, which suits insulators: a U favours moments, and an order of charges or orbitals that would open a gap can be missed."]}, "run_times": {"this_property": ["Our DFT code, r²SCAN+U single point with Bader charges (18 atoms, 432 k-points, spin-polarised): 78 s on 16 vCPUs (AMD EPYC)."]}}